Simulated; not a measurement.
{"formula": "Zn3TeSe2", "space_group": "Cc", "property": "doping limits", "method": {"name": "r²SCAN+rVV10 supercells of the charged native defects, at one k-point, corrected for their size, and set against HSE06's band edges", "program": "VASP 6.6.1, with our DFT code for the band edges and the permittivity, and pydefect 0.10.1 for the correction", "known_error": "Where two crystals' limits differed by 0.75 eV or more, the one with the lower value had reached the higher measured carrier density in 26 of 26 p-type pairs, mostly against three oxides, and 36 of 47 n-type ones, and in wide gaps the limits can be too hopeful by 0.7 eV or more."}, "notes": ["The limits are from vacancies of Zn, Te and Se; interstitial Zn, Te and Se; the antisites Se on Zn, Te on Zn, Zn on Se and Zn on Te. Net charges are in brackets, with any spin. With its electrons paired, each is taken at its usual charges, or, if it has none, at growing charges of both signs, up to one that is too great for it, and beyond 4 only as far as its ions' full charges lead. Unpaired electrons are tried where one of those states has a level for them. A listed state needn't be the defect's stable one anywhere in the gap, and at a high charge may include carriers that the host traps beside it. The supercell has 48 atoms, and its images lie 10.8 Å apart. There, at one mean-value k-point, away from Γ, VASP relaxed 72 defect structures with PBEsol, and then, with r²SCAN+rVV10, each defect's best at each charge that it held. A relaxation stops, often at its first step in the second functional, once it is predicted to gain under 4 meV more in the first or 8 meV in the second, and that gain is counted. One that runs out of steps may have up to 50 meV left. The size correction (after Kumagai and Oba) uses a static permittivity of 9.8.", "A limit is the Fermi level at which the first of these native defects costs nothing, and says nothing of whether a dopant dissolves or is shallow.", "The remaining notes are on the crystal's structure and ground state.", "The gap in r²SCAN+rVV10 is typically 20 to 30% too narrow, by our tests.", "With spin–orbit coupling a gap in r²SCAN+rVV10 is usually too narrow, so it needn't be nearer the real one than the gap without."], "caution": "Some of these results are doubtful; see the notes after them.", "structure": {"cell": {"a": 7.088, "b": 12.278, "c": 7.086, "beta": 109.43}, "sites": [["Zn", "4a", 0, 0.0824, 0], ["Zn", "4a", 0.0215, 0.2409, 0.5016], ["Zn", "4a", 0.0264, 0.4066, 0.0202], ["Te", "4a", 0.3911, 0.0853, 0.1315], ["Se", "4a", 0.39, 0.2541, 0.6326], ["Se", "4a", 0.3912, 0.4172, 0.1319]], "relaxed_in": "r²SCAN+rVV10", "starting_structure": "a calculated one from the Alexandria database"}, "values": {"host_band_gap_eV": 2.27, "p_type_limit_above_valence_band_eV": -0.4, "n_type_limit_below_conduction_band_eV": 0.11, "growth_for_these_limits": "the best for each doping"}, "ground_state": {"method": "r²SCAN+rVV10", "program": "our DFT code", "energy_above_hull_meV_per_atom": 14, "magnetic_order": "none"}, "notes_on_the_results": {"notes": ["Aligned by the mean electrostatic potential, HSE06's valence-band top lies 0.29 eV below r²SCAN+rVV10's, and its conduction-band bottom 0.25 eV above r²SCAN+rVV10's, whose gap is 1.73 eV with the supercell's settings. These values leave out spin–orbit coupling, which narrows the ground state's gap by 0.16 eV. The chemical potentials are bounded by the crystal's competing phases, calculated in our DFT code with r²SCAN+rVV10 at 0 K. Any lower form of its own formula is ignored. These energies put the crystal 14 meV per atom above its competing phases of other formulas, which is within the functional's error, so it is taken as level with them, which narrows the chemical potentials' range or fixes them.", "p-type limit: −0.40 eV, counted from the valence-band top into the gap, and so inside the band. Only with the Fermi level there would interstitial Zn (2+) cost nothing. This is with chemical potentials, counted from the elements at 0 K, of −1.07 eV for Zn, 0.00 eV for Te and −0.59 eV for Se, in equilibrium with elemental Te, solid ZnSe from the Materials Project and solid ZnTe from the Materials Project.", "In that growth, with the Fermi level at the valence-band top, the formation energies, in the order in which the donors would pin it, are 0.81 eV for interstitial Zn (2+), 1.17 eV for Te on Zn (2+), 1.39 eV for the Se vacancy (2+), 1.39 eV for the Te vacancy (2+), 3.79 eV for Zn on Se (4+), 3.81 eV for Zn on Te (4+), 2.03 eV for Se on Zn (2+), 3.52 eV for Zn on Se (3+, spin 1/2), 3.64 eV for Zn on Te (3+, spin 1/2), 2.93 eV for Zn on Se (2+), 1.49 eV for Te on Zn (+, spin 1/2), 3.02 eV for Zn on Te (2+), 2.12 eV for Se on Zn (+, spin 1/2), 2.52 eV for interstitial Zn (+, spin 1/2), 3.77 eV for Zn on Te (+, spin 1/2) and 3.79 eV for Zn on Se (+, spin 1/2). Where a defect costs more at a greater charge, by these energies it never takes that charge with the Fermi level in the gap. Interstitial Zn (2+) has 2 Se at 2.50 Å, 2 Te at 2.64 Å and 2 Zn at 2.92 to 2.95 Å.", "n-type limit: 0.11 eV, counted from the conduction-band bottom into the gap. With the Fermi level there, the Zn vacancy (2−) costs nothing. By HSE06's edges that is too near the edge to tell whether n-type doping is hindered. This is with chemical potentials, counted from the elements at 0 K, of 0.00 eV for Zn, −1.07 eV for Te and −1.66 eV for Se, in equilibrium with elemental Zn, solid ZnSe from the Materials Project and solid ZnTe from the Materials Project.", "In that growth, with the Fermi level at the conduction-band bottom, the formation energies, in the order in which the acceptors would pin it, are −0.23 eV for the Zn vacancy (2−), 1.21 eV for the Se vacancy (2−), 1.90 eV for the Se vacancy (3−, spin 1/2), 2.15 eV for the Te vacancy (3−, spin 1/2), 1.45 eV for the Te vacancy (2−), 3.66 eV for Zn on Se (4−), 1.88 eV for Zn on Te (2−), 2.89 eV for Zn on Te (3−, spin 1/2), 3.85 eV for Zn on Te (4−), 1.94 eV for Zn on Se (2−), 2.97 eV for Zn on Se (3−, spin 1/2), 1.86 eV for the Se vacancy (−, spin 1/2), 3.87 eV for interstitial Se (2−), 1.98 eV for Zn on Se (−, spin 1/2), 2.04 eV for Zn on Te (−, spin 1/2), 2.14 eV for the Te vacancy (−, spin 1/2), 4.60 eV for interstitial Te (2−), 4.12 eV for interstitial Se (−, spin 1/2) and 4.48 eV for interstitial Te (−, spin 1/2). Where a defect costs more at a greater charge, by these energies it never takes that charge with the Fermi level in the gap. Around the Zn vacancy (2−), its 3 nearest Se (at first 2.46 Å away) move about 0.1 Å inwards, and its nearest Te (at first 2.61 Å away) moves about 0.25 Å inwards.", "Se on Zn (4+), Se on Zn (3+), Te on Zn (4+) and Te on Zn (3+) are left out, since each doesn't hold that charge here, and takes electrons from the valence band or from distant atoms. Whether a defect holds a charge was tested only in PBEsol or r²SCAN, so a state that is left out might be held with the Fermi level between r²SCAN's band edge and HSE06's. The p-type limit lies beyond r²SCAN's own band edge, so such a state could pin the Fermi level sooner."]}, "run_times": {"this_property": ["Our DFT code, r²SCAN single point (12 atoms, 36 k-points): 19 s on 4 vCPUs (Intel Xeon Platinum 8259CL).", "Our DFT code, r²SCAN single point (12 atoms, 135 k-points): 13 s on 16 vCPUs (Intel Xeon).", "Our DFT code, r²SCAN single point with band energies (12 atoms, 36 k-points, bands at 64 k-points): 9 s on 16 vCPUs (AMD EPYC).", "Our DFT code, r²SCAN single point with band energies, 2 runs (12 atoms): 10 s (36 k-points, bands at 5 k-points) and 36 s (4×4×4 k-mesh, bands at 4 k-points) on 4 vCPUs.", "Our DFT code, HSE06 single point (12 atoms, 36 k-points): 76 s on 16 vCPUs (AMD EPYC).", "Our DFT code, r²SCAN DFPT Γ-point phonons, permittivity and Born charges with their ground state (12 atoms, 60 k-points, 6×6×6 k-mesh for the density and further k-points of its own for the field's response): 10 s on one H100 GPU.", "pydefect, finite-size charge corrections, 107 runs: 1 to 3 s each on 4 vCPUs (AMD EPYC), summing to 3.8 min.", "Its runs, timed or not, include those on the perfect crystal, and any on an element, but not those behind its hull of competing phases."]}}